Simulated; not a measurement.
{"formula": "Li4Hg4In3", "space_group": "P2/m", "property": "orbital make-up of the electronic states", "method": {"name": "r²SCAN, with Löwdin's projections of the states", "program": "our DFT code", "known_error": "In our tests on 61 crystals, our DFT code and VASP agreed within 0.05 eV on a centre and 1 point on a share nine times in ten, but another choice of orbitals often changes a share by 10 to 60% of itself, and typically moves a centre by 0.1 eV, or by 0.3 for an early metal's d and 0.7 for a metal's p."}, "notes": ["Our DFT code projects the states on free atoms' orbitals, made orthogonal by Löwdin's method, and our own script averages over energy, so counts and shares are approximate.", "A shell's centre is the mean energy of the middle 80% of its filled states, over all its element's atoms, and its marks are the means around their 10% and 90% points. Its count includes its share of the bonds, so a formally empty shell has one too.", "Energies are from the Fermi level, and states are counted down to −17 eV. A shell may have gaps between its marks, so its centre is a mean and needn't be a level. Weight in a distant band can pull a mark far out, and the centre too.", "Densities of states are of both spins, and are converged to about 5%, except beside narrow peaks and in dips. Those at the Fermi level are averaged over about 0.1 eV, so beside a steep edge they take in its tail.", "These states are calculated without spin–orbit coupling, which would split Hg 5d and In 5p."], "caution": "Some of these results are doubtful; see the notes after them.", "structure": {"cell": {"a": 7.784, "b": 3.222, "c": 9.599, "beta": 108.99}, "sites": [["Li", "2m", 0.2842, 0, 0.3], ["Li", "2m", 0.2752, 0, 0.8507], ["Hg", "2n", 0.0026, 0.5, 0.6663], ["Hg", "2n", 0.4042, 0.5, 0.109], ["In", "1b", 0, 0.5, 0], ["In", "2n", 0.3503, 0.5, 0.5833]], "relaxed_in": "r²SCAN", "starting_structure": "a calculated one from the Alexandria database"}, "values": {"filled_shells": {"Hg 5d": {"electrons_per_atom": 9.9, "centre_eV": -7.78, "lower_mark_eV": -8.3, "upper_mark_eV": -7.2}, "In 5s": {"electrons_per_atom": 1.5, "centre_eV": -5.2, "lower_mark_eV": -8.4, "upper_mark_eV": -1.5}, "In 5p": {"electrons_per_atom": 2.6, "centre_eV": -2.71, "lower_mark_eV": -7.0, "upper_mark_eV": -0.5}}, "states_at_the_fermi_level_per_eV_per_atom": 0.32, "mean_states_per_eV_per_atom_in_ranges_from_the_fermi_level": {"−1.5 to 0 eV": 0.31, "−0.3 to 0 eV": 0.31, "0 to 0.3 eV": 0.34, "0 to 1.5 eV": 0.33}, "shares_at_the_fermi_level_percent": {"In 5p": 44, "In 5s": 8, "Hg 5d": 1, "the rest": 47}, "states_at_the_fermi_level_per_eV_per_atom_of_its_element": {"Hg 5d": 0.012, "In 5s": 0.095, "In 5p": 0.51}}, "ground_state": {"method": "r²SCAN", "program": "our DFT code", "energy_above_hull_meV_per_atom": 11, "magnetic_order": "none"}, "notes_on_the_results": {"notes": ["Within 1.5 eV of the Fermi level the density of states, per eV and atom and averaged over about 0.1 eV, is highest (0.36) at +1.20 eV. Within 1.5 eV of the Fermi level it is lowest (0.29) at +0.45 eV.", "The rest of the states lies in shells that aren't named, such as most elements' outer s, or in no orbital, as between the atoms. At the Fermi level it is so large that the named shells are a poor description. Most metals' empty p shells aren't projected on, so their neighbours' counts and shares take in part of that weight."]}, "run_times": {"this_property": ["Our DFT code, r²SCAN single point with density of states (11 atoms, 220 k-points, 1,440-point k-mesh for the density of states): 40 s on 16 vCPUs (Intel Xeon)."]}}